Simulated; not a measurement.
{"material": "monolayer HfS₂ on Pb(110)", "family": "contacts to monolayer semiconductors", "design": {"channel": "HfS2", "contact": "Pb", "face": "(110)"}, "system": "monolayer HfS₂ on Pb(110)", "channel": "HfS₂", "contact": "Pb", "contact_structure": "fcc", "contact_face": "(110)", "method": "One unstrained sheet on a slab of the contact, relaxed in r²SCAN+rVV10 by our DFT code, with 0.1 eV of Gaussian smearing, from a structure that the learned potential PET-MAD had chosen and relaxed. The free sheet's HSE06 band edges, with spin–orbit shifts from r²SCAN in VASP, are placed by the electrostatic potential at the sheet's innermost atoms. The values are the cells' weighted mean.", "check_against_measurements": {"summary": "Against published spectra of 18 monolayers on clean conductors (such as those of Bruix et al.), hole barriers were 0.20 eV off (root mean square, and 0.64 at worst), and the change from one channel to another 0.13 eV off, while three monolayer transistors' electron barriers (Xing et al. and Liu et al.) were 0.16 to 0.63 eV under the calculated ones. The change from one contact to another is much less sure: in those spectra it was 0.23 eV off, no better than predicting no change (0.20), and in devices, mostly of thicker flakes that were calculated as one sheet, it was 0.34 eV off against 0.42, a gain that rests on one laboratory's series, with only 5 of 14 large calculated changes measured at half their size or more. One more measured contact gave no result, as its relaxation didn't settle. A later comparison, with one spectrum each of MoSSe, WSSe, PtTe₂, phosphorene, arsenene and PbI₂ (such as that of Sakano et al.), was worse: their hole barriers were 0.38 eV off (0.73 for phosphorene), and a change of channel 0.41 eV, against 0.73 for predicting none. Beyond those, only the dichalcogenides of Mo and W, PtSe₂, InSe and GaSe were compared. The other properties, the metallic compounds and most of the other contacts weren't.", "properties": {"electron barrier": {"bar": "missed, with an error of 0.23 eV in a change of contact in spectra, against 0.20 for predicting no change, though it met the bar in devices and, over all the spectra, for a change of channel", "least_change_taken_as_resolved": "0.45 eV"}, "hole barrier": {"bar": "missed, with an error of 0.23 eV in a change of contact in spectra, against 0.20 for predicting no change, though it met the bar in devices and, over all the spectra, for a change of channel", "least_change_taken_as_resolved": "0.45 eV"}}, "failed": {"a barrier's change between two contacts, against spectra": "an error in a change of 0.23 eV, against a bar of 0.40 and 0.20 for predicting no change, though it beat that against devices"}}, "limits": "This is an ideal, clean and static contact to an undoped sheet, unlike a metal that is evaporated straight onto one. The free sheet's edges are moved rigidly, which leaves out the contact's screening of the gap and the mixing of their states. Barriers read from transistors can be far lower. Only pure Fe, Co and Ni have spin, and no charge density wave is looked for, though a contact's free top layer can relax into one. The sheet can shift one thin slab's work function by up to about 0.3 eV.", "definitions": "The electron barrier is the sheet's conduction edge less the Fermi level, and the hole barrier the Fermi level less its valence edge. The spacing is between the two facing planes of atoms. The work of separation parts the two without letting either relax.", "free_sheet": {"structure": "1T", "lattice_A": [3.633, 3.633], "ionisation_energy_eV": 6.946, "electron_affinity_eV": 4.893}, "values": {"electron_barrier_eV": 0.245, "hole_barrier_eV": 1.808, "work_function_of_slab_underside_eV": 3.762, "vacuum_level_change_on_adding_sheet_eV": 1.297, "rigid_work_of_separation_J_per_m2": 0.479, "spacing_between_outer_planes_A": 2.858}, "cells": [{"contact_thickness": "5 planes", "contact_strains": [0.017, -0.0035], "area_A2": 228.64, "weight": 0.5, "values": {"electron_barrier_eV": 0.234, "hole_barrier_eV": 1.82, "work_function_of_slab_underside_eV": 3.788, "vacuum_level_change_on_adding_sheet_eV": 1.259, "rigid_work_of_separation_J_per_m2": 0.465, "spacing_between_outer_planes_A": 2.873}, "largest_force_eV_per_A": 0.03, "structure_from_learned_potential": {"cell_A": [[-14.533, 0.0, 0.0], [5.45, -15.732, 0.0], [0.0, 0.0, 26.241]], "symbols": ["Hf", "S", "S", "Hf", "S", "S", "Hf", "S", "S", "Hf", "S", "S", "Hf", "S", "S", "Hf", "S", "S", "Hf", "S", "S", "Hf", "S", "S", "Hf", "S", "S", "Hf", "S", "S", "Hf", "S", "S", "Hf", "S", "S", "Hf", "S", "S", "Hf", "S", "S", "Hf", "S", "S", "Hf", "S", "S", "Hf", "S", "S", "Hf", "S", "S", "Hf", "S", "S", "Hf", "S", "S", "Pb", "Pb", "Pb", "Pb", "Pb", "Pb", "Pb", "Pb", "Pb", "Pb", "Pb", "Pb", "Pb", "Pb", "Pb", "Pb", "Pb", "Pb", "Pb", "Pb", "Pb", "Pb", "Pb", "Pb", "Pb", "Pb", "Pb", "Pb", "Pb", "Pb", "Pb", "Pb", "Pb", "Pb", "Pb", "Pb", "Pb", "Pb", "Pb", "Pb", "Pb", "Pb", "Pb", "Pb", "Pb", "Pb", "Pb", "Pb", "Pb", "Pb", "Pb", "Pb", "Pb", "Pb", "Pb", "Pb", "Pb", "Pb", "Pb", "Pb", "Pb", "Pb", "Pb", "Pb", "Pb"], "positions_A": [[-15.064, -16.844, 17.776], [-15.081, -14.749, 19.211], [-13.251, -15.787, 16.318], [-16.889, -13.682, 17.788], [-16.885, -11.592, 19.207], [-15.065, -12.654, 16.319], [-18.706, -10.537, 17.792], [-18.694, -8.439, 19.21], [-16.88, -9.493, 16.327], [-20.51, -7.403, 17.786], [-20.524, -5.303, 19.214], [-18.707, -6.338, 16.311], [-11.451, -16.828, 17.822], [-11.439, -14.73, 19.232], [-9.627, -15.782, 16.366], [-13.263, -13.702, 17.805], [-13.268, -11.6, 19.231], [-11.438, -12.637, 16.349], [-15.061, -10.544, 17.783], [-15.075, -8.447, 19.206], [-13.242, -9.505, 16.32], [-16.883, -7.384, 17.782], [-16.883, -5.3, 19.213], [-15.059, -6.34, 16.325], [-18.712, -4.255, 17.806], [-18.716, -2.154, 19.225], [-16.883, -3.196, 16.357], [-7.786, -16.84, 17.798], [-7.793, -14.734, 19.221], [-5.991, -15.784, 16.314], [-9.613, -13.674, 17.817], [-9.609, -11.583, 19.229], [-7.808, -12.638, 16.328], [-11.454, -10.544, 17.83], [-11.447, -8.442, 19.241], [-9.625, -9.494, 16.374], [-13.249, -7.406, 17.79], [-13.252, -5.306, 19.227], [-11.437, -6.35, 16.33], [-15.048, -4.243, 17.803], [-15.065, -2.148, 19.223], [-13.245, -3.201, 16.323], [-4.184, -16.831, 17.794], [-4.169, -14.737, 19.215], [-2.357, -15.79, 16.326], [-5.982, -13.695, 17.791], [-5.975, -11.592, 19.22], [-4.17, -12.633, 16.32], [-7.779, -10.535, 17.8], [-7.794, -8.44, 19.219], [-5.985, -9.493, 16.308], [-9.636, -7.385, 17.823], [-9.615, -5.288, 19.228], [-7.816, -6.354, 16.343], [-11.443, -4.255, 17.807], [-11.432, -2.153, 19.229], [-9.627, -3.202, 16.331], [-7.801, -4.24, 17.788], [-7.803, -2.15, 19.205], [-5.983, -3.214, 16.307], [-0.022, -0.101, 13.474], [-2.585, -2.438, 13.49], [0.977, -6.094, 13.535], [-8.449, -1.125, 13.5], [-5.033, -4.833, 13.572], [-1.595, -8.551, 13.491], [2.066, -11.995, 13.555], [-11.044, -3.566, 13.536], [-7.474, -7.226, 13.506], [-4.182, -11.02, 13.552], [-0.418, -14.402, 13.554], [-10.02, -9.574, 13.473], [-6.69, -13.405, 13.565], [-9.573, -12.701, 11.985], [2.457, -15.079, 11.956], [0.484, -3.075, 11.921], [-3.537, -13.925, 11.955], [-5.538, -1.777, 11.933], [-2.026, -5.452, 11.982], [1.449, -9.04, 11.9], [-11.494, -0.63, 11.899], [-8.038, -4.223, 11.969], [-4.516, -7.892, 11.946], [-1.067, -11.488, 11.944], [-10.537, -6.601, 11.94], [-7.053, -10.324, 11.935], [-10.061, -9.682, 10.223], [1.956, -12.102, 10.223], [0.0, 0.0, 10.223], [-4.052, -10.892, 10.223], [-0.559, -14.522, 10.223], [-2.515, -2.42, 10.223], [0.978, -6.051, 10.223], [-6.568, -13.312, 10.223], [-8.524, -1.21, 10.223], [-5.031, -4.841, 10.223], [-1.537, -8.471, 10.223], [-11.039, -3.63, 10.223], [-7.546, -7.261, 10.223], [-10.55, -6.656, 8.459], [1.467, -9.076, 8.459], [-9.572, -12.707, 8.459], [-4.542, -7.866, 8.459], [-1.048, -11.497, 8.459], [2.445, -15.127, 8.459], [0.489, -3.026, 8.459], [-7.057, -10.286, 8.459], [-3.563, -13.917, 8.459], [-5.52, -1.815, 8.459], [-2.026, -5.446, 8.459], [-11.528, -0.605, 8.459], [-8.035, -4.236, 8.459], [-11.039, -3.63, 7.0], [0.978, -6.051, 7.0], [-10.061, -9.682, 7.0], [-5.031, -4.841, 7.0], [-1.537, -8.471, 7.0], [1.956, -12.102, 7.0], [0.0, 0.0, 7.0], [-7.546, -7.261, 7.0], [-4.052, -10.892, 7.0], [-0.559, -14.522, 7.0], [-2.515, -2.42, 7.0], [-6.568, -13.312, 7.0], [-8.524, -1.21, 7.0]]}, "structure_after_dft": {"cell_A": [[-14.533, 0.0, 0.0], [5.45, -15.732, 0.0], [0.0, 0.0, 26.241]], "symbols": ["Hf", "S", "S", "Hf", "S", "S", "Hf", "S", "S", "Hf", "S", "S", "Hf", "S", "S", "Hf", "S", "S", "Hf", "S", "S", "Hf", "S", "S", "Hf", "S", "S", "Hf", "S", "S", "Hf", "S", "S", "Hf", "S", "S", "Hf", "S", "S", "Hf", "S", "S", "Hf", "S", "S", "Hf", "S", "S", "Hf", "S", "S", "Hf", "S", "S", "Hf", "S", "S", "Hf", "S", "S", "Pb", "Pb", "Pb", "Pb", "Pb", "Pb", "Pb", "Pb", "Pb", "Pb", "Pb", "Pb", "Pb", "Pb", "Pb", "Pb", "Pb", "Pb", "Pb", "Pb", "Pb", "Pb", "Pb", "Pb", "Pb", "Pb", "Pb", "Pb", "Pb", "Pb", "Pb", "Pb", "Pb", "Pb", "Pb", "Pb", "Pb", "Pb", "Pb", "Pb", "Pb", "Pb", "Pb", "Pb", "Pb", "Pb", "Pb", "Pb", "Pb", "Pb", "Pb", "Pb", "Pb", "Pb", "Pb", "Pb", "Pb", "Pb", "Pb", "Pb", "Pb", "Pb", "Pb", "Pb", "Pb"], "positions_A": [[-15.06, -16.838, 17.807], [-15.079, -14.74, 19.237], [-13.244, -15.79, 16.344], [-16.882, -13.677, 17.808], [-16.883, -11.589, 19.23], [-15.064, -12.647, 16.331], [-18.709, -10.547, 17.818], [-18.699, -8.448, 19.246], [-16.889, -9.489, 16.348], [-20.513, -7.408, 17.824], [-20.528, -5.303, 19.254], [-18.708, -6.343, 16.348], [-11.443, -16.832, 17.861], [-11.445, -14.728, 19.266], [-9.635, -15.782, 16.389], [-13.254, -13.697, 17.825], [-13.268, -11.593, 19.252], [-11.432, -12.635, 16.369], [-15.058, -10.542, 17.798], [-15.066, -8.448, 19.231], [-13.241, -9.501, 16.332], [-16.885, -7.391, 17.825], [-16.881, -5.301, 19.249], [-15.073, -6.343, 16.343], [-18.709, -4.259, 17.844], [-18.718, -2.151, 19.262], [-16.892, -3.196, 16.384], [-7.787, -16.846, 17.815], [-7.792, -14.741, 19.248], [-5.99, -15.788, 16.329], [-9.61, -13.68, 17.849], [-9.618, -11.584, 19.262], [-7.817, -12.638, 16.353], [-11.443, -10.542, 17.851], [-11.45, -8.436, 19.26], [-9.622, -9.488, 16.392], [-13.245, -7.405, 17.802], [-13.248, -5.304, 19.241], [-11.427, -6.346, 16.339], [-15.052, -4.249, 17.823], [-15.06, -2.155, 19.251], [-13.255, -3.202, 16.333], [-4.175, -16.83, 17.82], [-4.167, -14.733, 19.237], [-2.35, -15.787, 16.345], [-5.983, -13.702, 17.811], [-5.979, -11.598, 19.247], [-4.173, -12.637, 16.335], [-7.785, -10.544, 17.828], [-7.8, -8.444, 19.254], [-5.994, -9.494, 16.336], [-9.622, -7.382, 17.85], [-9.623, -5.283, 19.253], [-7.812, -6.349, 16.369], [-11.437, -4.256, 17.815], [-11.432, -2.152, 19.246], [-9.614, -3.195, 16.348], [-7.794, -4.237, 17.821], [-7.804, -2.144, 19.239], [-5.984, -3.211, 16.34], [0.004, -0.005, 13.456], [-2.536, -2.414, 13.473], [0.976, -6.053, 13.472], [-8.511, -1.208, 13.468], [-5.037, -4.828, 13.509], [-1.542, -8.472, 13.464], [1.962, -12.094, 13.483], [-11.043, -3.642, 13.48], [-7.523, -7.258, 13.474], [-4.075, -10.899, 13.495], [-0.54, -14.509, 13.482], [-10.056, -9.685, 13.453], [-6.58, -13.324, 13.496], [-9.571, -12.711, 11.982], [2.449, -15.104, 11.978], [0.48, -3.031, 11.955], [-3.554, -13.918, 11.968], [-5.531, -1.804, 11.955], [-2.034, -5.433, 11.978], [1.466, -9.057, 11.96], [-11.508, -0.623, 11.966], [-8.036, -4.244, 11.963], [-4.528, -7.866, 11.972], [-1.063, -11.484, 11.957], [-10.533, -6.655, 11.964], [-7.053, -10.31, 11.957], [-10.061, -9.682, 10.18], [1.956, -12.102, 10.18], [0.0, 0.0, 10.18], [-4.052, -10.892, 10.18], [-0.559, -14.522, 10.18], [-2.515, -2.42, 10.18], [0.978, -6.051, 10.18], [-6.568, -13.312, 10.18], [-8.524, -1.21, 10.18], [-5.031, -4.841, 10.18], [-1.537, -8.471, 10.18], [-11.039, -3.63, 10.18], [-7.546, -7.261, 10.18], [-10.55, -6.656, 8.43], [1.467, -9.076, 8.43], [-9.572, -12.707, 8.43], [-4.542, -7.866, 8.43], [-1.048, -11.497, 8.43], [2.445, -15.127, 8.43], [0.489, -3.026, 8.43], [-7.057, -10.286, 8.43], [-3.563, -13.917, 8.43], [-5.52, -1.815, 8.43], [-2.026, -5.446, 8.43], [-11.528, -0.605, 8.43], [-8.035, -4.236, 8.43], [-11.039, -3.63, 6.987], [0.978, -6.051, 6.987], [-10.061, -9.682, 6.987], [-5.031, -4.841, 6.987], [-1.537, -8.471, 6.987], [1.956, -12.102, 6.987], [0.0, 0.0, 6.987], [-7.546, -7.261, 6.987], [-4.052, -10.892, 6.987], [-0.559, -14.522, 6.987], [-2.515, -2.42, 6.987], [-6.568, -13.312, 6.987], [-8.524, -1.21, 6.987]]}}, {"contact_thickness": "6 planes", "contact_strains": [0.017, -0.0035], "area_A2": 228.64, "weight": 0.5, "values": {"electron_barrier_eV": 0.257, "hole_barrier_eV": 1.796, "work_function_of_slab_underside_eV": 3.737, "vacuum_level_change_on_adding_sheet_eV": 1.335, "rigid_work_of_separation_J_per_m2": 0.494, "spacing_between_outer_planes_A": 2.843}, "largest_force_eV_per_A": 0.029, "structure_from_learned_potential": {"cell_A": [[-14.533, 0.0, 0.0], [5.45, -15.732, 0.0], [0.0, 0.0, 28.077]], "symbols": ["Hf", "S", "S", "Hf", "S", "S", "Hf", "S", "S", "Hf", "S", "S", "Hf", "S", "S", "Hf", "S", "S", "Hf", "S", "S", "Hf", "S", "S", "Hf", "S", "S", "Hf", "S", "S", "Hf", "S", "S", "Hf", "S", "S", "Hf", "S", "S", "Hf", "S", "S", "Hf", "S", "S", "Hf", "S", "S", "Hf", "S", "S", "Hf", "S", "S", "Hf", "S", "S", "Hf", "S", "S", "Pb", "Pb", "Pb", "Pb", "Pb", "Pb", "Pb", "Pb", "Pb", "Pb", "Pb", "Pb", "Pb", "Pb", "Pb", "Pb", "Pb", "Pb", "Pb", "Pb", "Pb", "Pb", "Pb", "Pb", "Pb", "Pb", "Pb", "Pb", "Pb", "Pb", "Pb", "Pb", "Pb", "Pb", "Pb", "Pb", "Pb", "Pb", "Pb", "Pb", "Pb", "Pb", "Pb", "Pb", "Pb", "Pb", "Pb", "Pb", "Pb", "Pb", "Pb", "Pb", "Pb", "Pb", "Pb", "Pb", "Pb", "Pb", "Pb", "Pb", "Pb", "Pb", "Pb", "Pb", "Pb", "Pb", "Pb", "Pb", "Pb", "Pb", "Pb", "Pb", "Pb", "Pb", "Pb", "Pb", "Pb", "Pb"], "positions_A": [[-14.124, -26.946, 19.646], [-14.109, -24.85, 21.068], [-12.296, -25.902, 18.186], [-15.916, -23.809, 19.633], [-15.921, -21.704, 21.066], [-14.111, -22.745, 18.168], [-17.721, -20.644, 19.636], [-17.736, -18.549, 21.054], [-15.916, -19.608, 18.16], [-19.578, -17.5, 19.65], [-19.556, -15.406, 21.07], [-17.749, -16.461, 18.189], [-10.463, -26.946, 19.626], [-10.478, -24.853, 21.054], [-8.655, -25.902, 18.162], [-12.302, -23.794, 19.638], [-12.289, -21.701, 21.059], [-10.473, -22.764, 18.177], [-14.113, -20.656, 19.642], [-14.101, -18.553, 21.06], [-12.292, -19.606, 18.172], [-15.909, -17.511, 19.626], [-15.928, -15.412, 21.058], [-14.114, -16.446, 18.157], [-17.745, -14.348, 19.638], [-17.738, -12.258, 21.058], [-15.924, -13.32, 18.168], [-6.852, -26.942, 19.648], [-6.837, -24.844, 21.066], [-5.026, -25.898, 18.192], [-8.656, -23.813, 19.638], [-8.668, -21.71, 21.067], [-6.847, -22.747, 18.172], [-10.471, -20.65, 19.627], [-10.479, -18.556, 21.046], [-8.651, -19.621, 18.163], [-12.3, -17.499, 19.624], [-12.286, -15.412, 21.055], [-10.47, -16.46, 18.169], [-14.11, -14.368, 19.646], [-14.111, -12.265, 21.07], [-12.296, -13.306, 18.182], [-3.192, -26.949, 19.631], [-3.206, -24.848, 21.053], [-1.389, -25.902, 18.162], [-5.023, -23.788, 19.639], [-5.018, -21.696, 21.062], [-3.205, -22.75, 18.179], [-6.855, -20.661, 19.655], [-6.851, -18.558, 21.072], [-5.03, -19.606, 18.195], [-8.652, -17.517, 19.623], [-8.667, -15.421, 21.063], [-6.844, -16.458, 18.169], [-10.466, -14.355, 19.63], [-10.472, -12.264, 21.054], [-8.646, -13.321, 18.17], [-6.848, -14.372, 19.654], [-6.846, -12.266, 21.078], [-5.038, -13.311, 18.185], [0.02, 0.032, 15.31], [-2.531, -2.439, 15.312], [1.05, -5.972, 15.366], [-8.471, -1.202, 15.236], [-5.093, -4.888, 15.363], [-1.457, -8.386, 15.314], [1.892, -12.13, 15.313], [-11.035, -3.57, 15.249], [-7.575, -7.294, 15.293], [-3.994, -10.856, 15.268], [-0.561, -14.544, 15.355], [-10.098, -9.691, 15.23], [-6.543, -13.274, 15.329], [-9.616, -12.692, 13.866], [2.468, -15.12, 13.879], [0.429, -2.971, 13.853], [-3.552, -13.922, 13.872], [-5.462, -1.873, 13.862], [-2.047, -5.437, 13.87], [1.458, -9.023, 13.87], [-11.521, -0.54, 13.856], [-8.039, -4.279, 13.859], [-4.487, -7.877, 13.858], [-1.066, -11.508, 13.865], [-10.56, -6.617, 13.879], [-7.041, -10.306, 13.853], [-10.061, -9.682, 11.841], [1.956, -12.102, 11.841], [0.0, 0.0, 11.841], [-4.052, -10.892, 11.841], [-0.559, -14.522, 11.841], [-2.515, -2.42, 11.841], [0.978, -6.051, 11.841], [-6.568, -13.312, 11.841], [-8.524, -1.21, 11.841], [-5.031, -4.841, 11.841], [-1.537, -8.471, 11.841], [-11.039, -3.63, 11.841], [-7.546, -7.261, 11.841], [-10.55, -6.656, 10.369], [1.467, -9.076, 10.369], [-9.572, -12.707, 10.369], [-4.542, -7.866, 10.369], [-1.048, -11.497, 10.369], [2.445, -15.127, 10.369], [0.489, -3.026, 10.369], [-7.057, -10.286, 10.369], [-3.563, -13.917, 10.369], [-5.52, -1.815, 10.369], [-2.026, -5.446, 10.369], [-11.528, -0.605, 10.369], [-8.035, -4.236, 10.369], [-11.039, -3.63, 8.393], [0.978, -6.051, 8.393], [-10.061, -9.682, 8.393], [-5.031, -4.841, 8.393], [-1.537, -8.471, 8.393], [1.956, -12.102, 8.393], [0.0, 0.0, 8.393], [-7.546, -7.261, 8.393], [-4.052, -10.892, 8.393], [-0.559, -14.522, 8.393], [-2.515, -2.42, 8.393], [-6.568, -13.312, 8.393], [-8.524, -1.21, 8.393], [-11.528, -0.605, 7.0], [0.489, -3.026, 7.0], [-10.55, -6.656, 7.0], [-5.52, -1.815, 7.0], [-2.026, -5.446, 7.0], [1.467, -9.076, 7.0], [-9.572, -12.707, 7.0], [-8.035, -4.236, 7.0], [-4.542, -7.866, 7.0], [-1.048, -11.497, 7.0], [2.445, -15.127, 7.0], [-7.057, -10.286, 7.0], [-3.563, -13.917, 7.0]]}, "structure_after_dft": {"cell_A": [[-14.533, 0.0, 0.0], [5.45, -15.732, 0.0], [0.0, 0.0, 28.077]], "symbols": ["Hf", "S", "S", "Hf", "S", "S", "Hf", "S", "S", "Hf", "S", "S", "Hf", "S", "S", "Hf", "S", "S", "Hf", "S", "S", "Hf", "S", "S", "Hf", "S", "S", "Hf", "S", "S", "Hf", "S", "S", "Hf", "S", "S", "Hf", "S", "S", "Hf", "S", "S", "Hf", "S", "S", "Hf", "S", "S", "Hf", "S", "S", "Hf", "S", "S", "Hf", "S", "S", "Hf", "S", "S", "Pb", "Pb", "Pb", "Pb", "Pb", "Pb", "Pb", "Pb", "Pb", "Pb", "Pb", "Pb", "Pb", "Pb", "Pb", "Pb", "Pb", "Pb", "Pb", "Pb", "Pb", "Pb", "Pb", "Pb", "Pb", "Pb", "Pb", "Pb", "Pb", "Pb", "Pb", "Pb", "Pb", "Pb", "Pb", "Pb", "Pb", "Pb", "Pb", "Pb", "Pb", "Pb", "Pb", "Pb", "Pb", "Pb", "Pb", "Pb", "Pb", "Pb", "Pb", "Pb", "Pb", "Pb", "Pb", "Pb", "Pb", "Pb", "Pb", "Pb", "Pb", "Pb", "Pb", "Pb", "Pb", "Pb", "Pb", "Pb", "Pb", "Pb", "Pb", "Pb", "Pb", "Pb", "Pb", "Pb", "Pb", "Pb"], "positions_A": [[-14.115, -26.945, 19.588], [-14.104, -24.843, 21.006], [-12.284, -25.895, 18.117], [-15.916, -23.811, 19.571], [-15.91, -21.706, 21.008], [-14.106, -22.751, 18.09], [-17.72, -20.648, 19.595], [-17.732, -18.553, 21.018], [-15.931, -19.601, 18.094], [-19.564, -17.496, 19.617], [-19.561, -15.394, 21.019], [-17.746, -16.456, 18.144], [-10.461, -26.94, 19.574], [-10.477, -24.848, 21.005], [-8.65, -25.9, 18.1], [-12.293, -23.785, 19.583], [-12.286, -21.693, 20.993], [-10.468, -22.758, 18.101], [-14.113, -20.66, 19.571], [-14.098, -18.56, 21.006], [-12.288, -19.599, 18.097], [-15.911, -17.514, 19.584], [-15.922, -15.411, 21.014], [-14.112, -16.455, 18.096], [-17.733, -14.342, 19.596], [-17.738, -12.251, 21.009], [-15.926, -13.316, 18.106], [-6.853, -26.947, 19.609], [-6.846, -24.844, 21.023], [-5.032, -25.891, 18.142], [-8.657, -23.807, 19.584], [-8.67, -21.703, 21.011], [-6.838, -22.747, 18.117], [-10.465, -20.642, 19.563], [-10.47, -18.555, 20.99], [-8.645, -19.613, 18.09], [-12.298, -17.503, 19.578], [-12.283, -15.41, 21.001], [-10.47, -16.454, 18.101], [-14.111, -14.37, 19.592], [-14.114, -12.266, 21.019], [-12.295, -13.306, 18.121], [-3.19, -26.951, 19.574], [-3.196, -24.851, 21.005], [-1.388, -25.899, 18.089], [-5.023, -23.79, 19.61], [-5.021, -21.695, 21.02], [-3.218, -22.743, 18.122], [-6.85, -20.658, 19.607], [-6.854, -18.55, 21.021], [-5.024, -19.599, 18.148], [-8.65, -17.511, 19.561], [-8.654, -15.414, 20.999], [-6.827, -16.459, 18.097], [-10.463, -14.354, 19.579], [-10.464, -12.265, 21.003], [-8.654, -13.31, 18.092], [-6.841, -14.368, 19.576], [-6.838, -12.265, 21.01], [-5.017, -13.306, 18.108], [-0.014, 0.016, 15.264], [-2.524, -2.435, 15.271], [0.999, -6.007, 15.276], [-8.493, -1.198, 15.231], [-5.061, -4.886, 15.304], [-1.514, -8.413, 15.256], [1.94, -12.112, 15.278], [-11.027, -3.613, 15.243], [-7.572, -7.292, 15.275], [-4.026, -10.874, 15.258], [-0.561, -14.512, 15.287], [-10.081, -9.696, 15.234], [-6.558, -13.312, 15.273], [-9.608, -12.711, 13.866], [2.427, -15.142, 13.873], [0.476, -2.962, 13.874], [-3.547, -13.906, 13.87], [-5.503, -1.882, 13.88], [-2.036, -5.413, 13.864], [1.46, -9.052, 13.874], [-11.507, -0.564, 13.867], [-8.052, -4.282, 13.879], [-4.519, -7.882, 13.861], [-1.055, -11.492, 13.874], [-10.557, -6.65, 13.876], [-7.05, -10.313, 13.872], [-10.061, -9.682, 11.851], [1.956, -12.102, 11.851], [0.0, 0.0, 11.851], [-4.052, -10.892, 11.851], [-0.559, -14.522, 11.851], [-2.515, -2.42, 11.851], [0.978, -6.051, 11.851], [-6.568, -13.312, 11.851], [-8.524, -1.21, 11.851], [-5.031, -4.841, 11.851], [-1.537, -8.471, 11.851], [-11.039, -3.63, 11.851], [-7.546, -7.261, 11.851], [-10.55, -6.656, 10.432], [1.467, -9.076, 10.432], [-9.572, -12.707, 10.432], [-4.542, -7.866, 10.432], [-1.048, -11.497, 10.432], [2.445, -15.127, 10.432], [0.489, -3.026, 10.432], [-7.057, -10.286, 10.432], [-3.563, -13.917, 10.432], [-5.52, -1.815, 10.432], [-2.026, -5.446, 10.432], [-11.528, -0.605, 10.432], [-8.035, -4.236, 10.432], [-11.039, -3.63, 8.465], [0.978, -6.051, 8.465], [-10.061, -9.682, 8.465], [-5.031, -4.841, 8.465], [-1.537, -8.471, 8.465], [1.956, -12.102, 8.465], [0.0, 0.0, 8.465], [-7.546, -7.261, 8.465], [-4.052, -10.892, 8.465], [-0.559, -14.522, 8.465], [-2.515, -2.42, 8.465], [-6.568, -13.312, 8.465], [-8.524, -1.21, 8.465], [-11.528, -0.605, 7.113], [0.489, -3.026, 7.113], [-10.55, -6.656, 7.113], [-5.52, -1.815, 7.113], [-2.026, -5.446, 7.113], [1.467, -9.076, 7.113], [-9.572, -12.707, 7.113], [-8.035, -4.236, 7.113], [-4.542, -7.866, 7.113], [-1.048, -11.497, 7.113], [2.445, -15.127, 7.113], [-7.057, -10.286, 7.113], [-3.563, -13.917, 7.113]]}}], "notes_on_the_results": {"notes": ["in the slab's own method the sheet's conduction edge lies at +0.06 eV from the Fermi level, so with 0.1 eV of smearing electrons enter that band and hold the Fermi level there; the electron barrier uses HSE06's edge with its spin–orbit shift, which lies at +0.19 eV from that one"]}, "run_times": ["starting structure from the learned potential PET-MAD, 2 runs (125 to 138 atoms): 38 to 39 s each on 16 vCPUs (AMD EPYC).", "r²SCAN+rVV10 relaxation in our DFT code, 2 runs (125 to 138 atoms): 541 to 2,093 s each on 60 vCPUs (AMD EPYC, Intel Xeon).", "r²SCAN+rVV10 single point in our DFT code, 2 runs (125 to 138 atoms): 203 to 207 s each on 60 vCPUs (AMD EPYC, Intel Xeon).", "r²SCAN+rVV10 single points on the whole and its two parts in our DFT code, 2 runs (125 to 138 atoms): 362 to 1,239 s each on 60 vCPUs (AMD EPYC, Intel Xeon)."]}